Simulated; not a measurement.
{"material": "amorphous SiO₂/largely crystalline HfO₂ with an oxide layer of 75% Sn and 25% Nb", "family": "dipole layers between amorphous silica and largely crystalline hafnia", "design": {"dopant": "Sn", "codopant": "Nb", "share": 25}, "added_cations_1e14_per_cm2": {"Nb": 1.81, "Sn": 5.44}, "method": "Learned potentials made this structure. NEP89 quenched the two films, and PET-MAD relaxed them, and then, with every mass set to 25 u, melted the middle of the stack at 5000 K, held it at 3200 K for 4.5 ps, cooled it to 1400 K in 9 ps and then to 100 K, and relaxed it. r²SCAN at 500 eV (PAW, Γ point, dipole correction) then relaxed it for up to 12 steps, towards 0.12 eV/Å. Atoms tagged 0 stayed where the potentials put them, and those tagged 2 moved as one body. The undoped stacks' and crystalline oxides' values were calculated beforehand in the DFT code, with the same PAW files. A threshold shift is the vacuum step of a blank, which is the same stack with a layer of HfO₂, less this stack's.", "check_against_measurements": "This method missed its check: for six elements, differences between mean shifts were 0.32 V off, where 0.25 was allowed and predicting no change gives 0.44. That supports a large change's direction, and not its size. The other quantities are unchecked. No measured shift was compared for Nb. No measured shift was compared for Sn.", "limits": "There is no silicon channel, gate metal or fixed charge, and the layer was put at the interface by hand. The potentials have no explicit long-range electrostatics. PET-MAD's energies favour large dipoles more than r²SCAN's do, so it probably exaggerates differences between layers. The slab's free faces can set its gap. The melt's height is fixed by an assumed volume for each oxide, which the added thickness mostly repeats.", "note": "This is one small glass. Its step scatters from glass to glass by 0.6 to 1.2 V, depending on the layer, so only the mean of many is a prediction. A state's shares are as the DFT code divides it among the atoms, and another division would give other shares.", "zero_of_the_shifts": "The blank only adds HfO₂ to HfO₂, which should shift nothing, yet its vacuum step lies 0.26 ± 0.05 V from that of the stack with no layer, for an unknown cause. So the zero of these shifts is unsure by about that much, and those from the blank were mostly more negative than the measured ones. This layer's mean shift is negative from the blank and positive from the stack with no layer, so the calculation doesn't show which way it moves a threshold.", "threshold_shift_of_all_cells_V": {"mean": -0.129, "standard_error": 0.076, "cells": 112, "mean_from_the_stack_with_no_layer": 0.129}, "r2SCAN": {"vacuum_step_hafnia_less_silica_eV": -1.883, "slab_gap_eV": 2.997, "highest_filled_state_shares": {"Si": 0.0, "O": 0.96, "Hf": 0.04, "Sn": 0.0, "Nb": 0.0}, "lowest_empty_state_shares": {"Si": 0.03, "O": 0.58, "Hf": 0.05, "Sn": 0.33, "Nb": 0.01}, "threshold_shift_V": -0.049, "largest_force_left_eV_per_angstrom": 0.073, "dopants": {"Nb": {"effective_coordination_number": 4.9, "oxygen_bond_angstrom": 1.947, "share_of_its_oxygens_on_Si": 0.09, "share_of_its_oxygens_on_Hf": 0.82}, "Sn": {"effective_coordination_number": 4.62, "oxygen_bond_angstrom": 2.004, "share_of_its_oxygens_on_Si": 0.5, "share_of_its_oxygens_on_Hf": 0.46}}, "Si_O_Si_bridges": 41, "oxygens_on_one_Si": 14, "O_O_bonds": 0}, "structure_from_the_learned_potentials": {"cell_angstrom": [10.5, 10.5, 30.0], "elements": "Si O O O O Si Si O O O Si O Si O O Si Si O Si Si O O O O O O O Si O O Si O O O O O O O Si O Si Si O O Si O Si O O O O Si O O O O Si O O O Si O O Si O O Si O O Si Si Si O Hf Hf O O O O O O O O Hf O Hf O O O O O Hf O Hf O Hf O O O O O Hf Hf O O Hf Hf O O O O O Hf Hf O O O O Hf Hf O O O O Hf Hf O O O O Hf Hf O O Hf Hf O Hf Hf O O O Hf O O O Sn O O O Sn O O O O Sn O Sn O Nb O Sn O O O Sn O Nb O", "tags": "0000010110110111001010101011001011000011011001010110110111100001101001002212221211111122212121211221211122121112221111221221121112222221122122111111111111111111111111111", "positions_angstrom": [[2.89, 8.423, 6.054], [7.888, 6.806, 6.402], [8.286, 2.009, 7.38], [9.665, 8.575, 5.906], [4.387, 8.602, 5.478], [10.242, 0.126, 15.424], [6.776, 9.222, 8.935], [4.297, 3.902, 9.703], [9.85, 7.316, 16.898], [8.072, 8.752, 8.071], [0.421, 8.257, 13.753], [8.799, 3.37, 9.995], [1.938, 3.24, 7.12], [7.025, 10.484, 9.875], [8.306, 2.774, 16.015], [8.933, 5.03, 10.087], [1.843, 8.073, 8.595], [3.144, 2.26, 6.641], [7.222, 7.457, 11.173], [1.388, 6.0, 6.595], [5.708, 2.086, 10.915], [4.971, 0.527, 5.888], [4.539, 1.547, 13.548], [1.742, 9.541, 5.696], [10.324, 5.24, 10.885], [8.966, 5.626, 8.59], [7.854, 5.978, 10.893], [6.05, 4.914, 15.1], [0.643, 9.047, 8.053], [0.4, 2.81, 6.816], [9.736, 2.026, 10.272], [2.182, 4.626, 6.358], [8.258, 2.724, 13.208], [2.861, 1.872, 10.569], [7.006, 9.18, 5.643], [5.868, 2.868, 6.333], [1.496, 6.551, 8.127], [10.315, 5.756, 6.298], [2.68, 8.356, 11.67], [6.352, 7.956, 9.886], [8.16, 8.385, 6.477], [7.831, 10.316, 11.299], [9.06, 0.837, 11.141], [10.125, 0.452, 6.426], [8.85, 5.644, 6.966], [0.385, 2.628, 11.219], [0.329, 9.528, 6.516], [3.52, 9.733, 11.741], [4.987, 1.571, 8.392], [0.391, 4.244, 13.296], [3.648, 7.266, 12.402], [9.874, 1.693, 7.397], [0.845, 9.906, 16.396], [6.801, 0.184, 12.498], [2.157, 7.042, 5.618], [8.264, 8.731, 11.414], [4.95, 7.274, 13.4], [2.235, 4.375, 11.274], [1.204, 8.395, 12.361], [5.635, 9.435, 7.808], [4.702, 1.822, 6.799], [6.578, 3.609, 8.694], [3.113, 8.473, 7.67], [0.688, 4.154, 11.73], [5.335, 2.117, 17.436], [1.97, 3.516, 8.705], [2.802, 3.426, 10.086], [10.328, 1.296, 8.882], [8.047, 4.34, 6.502], [5.428, 2.77, 9.454], [7.188, 3.207, 7.224], [5.518, 9.542, 6.195], [3.493, 2.187, 22.694], [10.493, 0.717, 24.087], [1.931, 0.166, 17.914], [6.989, 2.187, 22.699], [5.238, 4.674, 24.464], [5.244, 7.116, 24.515], [8.058, 5.739, 17.943], [5.245, 9.924, 24.46], [0.141, 3.679, 18.49], [1.522, 9.002, 20.846], [8.751, 8.637, 20.804], [1.877, 3.989, 17.052], [1.877, 3.728, 20.898], [0.066, 4.338, 20.414], [10.49, 4.715, 22.507], [10.487, 7.438, 22.702], [10.498, 9.966, 22.503], [2.909, 6.636, 20.099], [1.746, 9.921, 24.458], [4.259, 1.983, 19.082], [3.49, 4.716, 22.509], [3.666, 4.892, 20.374], [10.491, 2.19, 22.701], [6.864, 9.583, 20.089], [8.475, 0.616, 20.365], [3.491, 7.436, 22.704], [8.739, 4.674, 24.463], [5.184, 8.699, 20.781], [6.995, 7.434, 22.696], [7.34, 1.183, 17.017], [9.108, 7.406, 18.944], [2.973, 3.468, 15.518], [1.745, 1.863, 24.511], [3.494, 0.717, 24.086], [8.952, 4.02, 17.443], [8.737, 7.119, 24.522], [10.197, 6.158, 19.91], [4.797, 7.87, 17.725], [8.844, 3.412, 20.893], [3.497, 9.961, 22.504], [6.991, 5.968, 24.091], [8.739, 3.304, 22.989], [6.97, 7.837, 16.22], [8.851, 0.138, 16.239], [5.788, 3.321, 14.857], [2.657, 1.925, 17.438], [6.99, 0.719, 24.09], [8.741, 8.554, 22.987], [5.384, 5.662, 19.482], [1.739, 4.671, 24.463], [8.745, 9.927, 24.455], [5.205, 3.221, 20.666], [4.17, 1.92, 15.738], [1.74, 8.552, 22.987], [7.154, 7.789, 19.085], [5.869, 0.896, 20.002], [0.722, 0.878, 19.45], [5.239, 1.868, 24.517], [5.24, 3.307, 22.989], [5.244, 8.552, 22.988], [1.735, 7.113, 24.517], [6.992, 9.964, 22.506], [10.486, 5.967, 24.092], [3.281, 8.564, 19.963], [2.067, 5.901, 17.174], [1.742, 3.305, 22.987], [3.488, 5.966, 24.094], [10.438, 4.292, 16.042], [8.739, 1.867, 24.516], [6.992, 4.712, 22.508], [7.211, 2.312, 20.393], [6.585, 10.058, 17.935], [7.78, 2.645, 18.501], [3.307, 3.842, 18.733], [5.383, 9.219, 16.258], [3.78, 10.459, 16.349], [1.563, 7.783, 14.803], [10.185, 9.668, 14.116], [9.708, 3.2, 14.472], [7.686, 5.257, 14.978], [0.259, 1.598, 15.015], [2.308, 8.642, 18.137], [2.279, 8.077, 10.126], [6.603, 1.797, 13.667], [6.307, 7.404, 12.499], [4.191, 1.017, 11.687], [6.201, 0.695, 15.386], [6.042, 6.491, 18.032], [9.666, 7.189, 13.81], [1.357, 7.651, 16.719], [5.143, 5.814, 14.118], [10.192, 9.109, 18.809], [5.658, 5.229, 16.648], [8.518, 7.026, 15.371], [3.415, 0.156, 19.328], [10.291, 10.094, 20.398], [4.834, 8.451, 14.495]]}, "structure_after_r2SCAN": {"cell_angstrom": [10.5, 10.5, 30.0], "elements": "Si O O O O Si Si O O O Si O Si O O Si Si O Si Si O O O O O O O Si O O Si O O O O O O O Si O Si Si O O Si O Si O O O O Si O O O O Si O O O Si O O Si O O Si O O Si Si Si O Hf Hf O O O O O O O O Hf O Hf O O O O O Hf O Hf O Hf O O O O O Hf Hf O O Hf Hf O O O O O Hf Hf O O O O Hf Hf O O O O Hf Hf O O O O Hf Hf O O Hf Hf O Hf Hf O O O Hf O O O Sn O O O Sn O O O O Sn O Sn O Nb O Sn O O O Sn O Nb O", "tags": "0000010110110111001010101011001011000011011001010110110111100001101001002212221211111122212121211221211122121112221111221221121112222221122122111111111111111111111111111", "positions_angstrom": [[2.89, 8.423, 6.054], [7.888, 6.806, 6.402], [8.286, 2.009, 7.38], [9.665, 8.575, 5.906], [4.387, 8.602, 5.478], [10.368, 0.174, 15.379], [6.776, 9.222, 8.935], [4.318, 3.906, 9.69], [9.996, 7.497, 16.779], [8.072, 8.752, 8.071], [0.482, 8.274, 13.69], [8.806, 3.374, 10.003], [1.938, 3.24, 7.12], [7.05, 10.485, 9.873], [8.478, 2.892, 15.944], [8.932, 5.034, 10.084], [1.843, 8.073, 8.595], [3.144, 2.26, 6.641], [7.251, 7.468, 11.161], [1.388, 6.0, 6.595], [5.746, 2.095, 10.906], [4.971, 0.527, 5.888], [4.649, 1.624, 13.523], [1.742, 9.541, 5.696], [10.333, 5.268, 10.852], [8.966, 5.626, 8.59], [7.857, 5.976, 10.899], [6.171, 5.016, 15.066], [0.643, 9.047, 8.053], [0.4, 2.81, 6.816], [9.76, 2.041, 10.269], [2.182, 4.626, 6.358], [8.378, 2.76, 13.157], [2.878, 1.919, 10.617], [7.006, 9.18, 5.643], [5.868, 2.868, 6.333], [1.496, 6.551, 8.127], [10.315, 5.756, 6.298], [2.736, 8.405, 11.642], [6.359, 7.961, 9.89], [8.16, 8.385, 6.477], [7.889, 10.313, 11.274], [9.119, 0.833, 11.135], [10.125, 0.452, 6.426], [8.85, 5.644, 6.966], [0.416, 2.663, 11.2], [0.329, 9.528, 6.516], [3.599, 9.772, 11.688], [4.987, 1.571, 8.392], [0.488, 4.309, 13.249], [3.689, 7.326, 12.408], [9.874, 1.693, 7.397], [1.063, 10.005, 16.282], [6.907, 0.198, 12.51], [2.157, 7.042, 5.618], [8.314, 8.728, 11.375], [5.002, 7.344, 13.394], [2.261, 4.441, 11.221], [1.254, 8.525, 12.31], [5.635, 9.435, 7.808], [4.702, 1.822, 6.799], [6.578, 3.609, 8.694], [3.113, 8.473, 7.67], [0.725, 4.201, 11.677], [5.502, 2.286, 17.352], [1.97, 3.516, 8.705], [2.821, 3.454, 10.07], [10.328, 1.296, 8.882], [8.047, 4.34, 6.502], [5.438, 2.768, 9.443], [7.188, 3.207, 7.224], [5.518, 9.542, 6.195], [3.68, 2.508, 22.603], [10.679, 1.037, 23.996], [2.117, 0.339, 17.813], [7.175, 2.507, 22.607], [5.424, 4.995, 24.372], [5.43, 7.436, 24.423], [8.241, 5.931, 17.829], [5.431, 10.244, 24.369], [0.286, 3.914, 18.428], [1.72, 9.266, 20.747], [8.951, 8.907, 20.696], [2.039, 4.176, 16.98], [2.046, 4.002, 20.81], [0.237, 4.608, 20.33], [10.676, 5.035, 22.416], [10.674, 7.758, 22.61], [10.685, 10.286, 22.411], [3.11, 6.851, 20.012], [1.932, 10.241, 24.367], [4.439, 2.182, 19.007], [3.677, 5.036, 22.417], [3.854, 5.101, 20.278], [10.677, 2.51, 22.609], [7.044, 9.808, 19.98], [8.658, 0.861, 20.253], [3.678, 7.756, 22.613], [8.925, 4.995, 24.371], [5.372, 8.962, 20.688], [7.182, 7.754, 22.604], [7.509, 1.355, 16.981], [9.293, 7.628, 18.818], [3.156, 3.672, 15.455], [1.932, 2.183, 24.419], [3.68, 1.037, 23.994], [9.118, 4.189, 17.358], [8.924, 7.439, 24.43], [10.389, 6.426, 19.816], [4.985, 8.049, 17.669], [9.008, 3.7, 20.797], [3.684, 10.281, 22.412], [7.178, 6.288, 24.0], [8.926, 3.625, 22.898], [7.126, 7.996, 16.14], [9.059, 0.285, 16.307], [5.937, 3.417, 14.801], [2.818, 2.107, 17.343], [7.176, 1.039, 23.998], [8.927, 8.875, 22.895], [5.597, 5.874, 19.44], [1.925, 4.991, 24.371], [8.932, 10.248, 24.363], [5.38, 3.458, 20.587], [4.313, 2.099, 15.675], [1.927, 8.872, 22.895], [7.347, 7.982, 19.013], [6.052, 1.133, 19.905], [0.874, 1.091, 19.303], [5.425, 2.188, 24.426], [5.427, 3.627, 22.898], [5.43, 8.873, 22.896], [1.921, 7.433, 24.425], [7.178, 10.284, 22.414], [10.673, 6.287, 24.001], [3.48, 8.766, 19.861], [2.168, 6.09, 17.129], [1.928, 3.625, 22.896], [3.675, 6.286, 24.003], [10.619, 4.336, 15.957], [8.926, 2.188, 24.425], [7.179, 5.032, 22.416], [7.409, 2.532, 20.326], [6.736, 10.223, 17.879], [7.935, 2.865, 18.417], [3.479, 4.042, 18.642], [5.539, 9.373, 16.177], [3.946, 10.622, 16.285], [1.649, 7.808, 14.708], [10.166, 9.62, 14.162], [9.847, 3.231, 14.407], [7.799, 5.359, 14.928], [0.39, 1.601, 14.842], [2.52, 8.815, 18.037], [2.324, 8.077, 10.114], [6.723, 1.854, 13.601], [6.359, 7.468, 12.5], [4.23, 1.062, 11.687], [6.403, 0.79, 15.34], [6.235, 6.665, 17.964], [9.757, 7.175, 13.697], [1.512, 7.844, 16.631], [5.216, 5.886, 14.105], [10.428, 9.294, 18.7], [5.804, 5.364, 16.614], [8.637, 7.131, 15.282], [3.588, 0.355, 19.226], [10.488, 10.306, 20.289], [4.896, 8.531, 14.482]]}, "run_times": ["melt and quench of 2 cells with the learned potential PET-MAD, 64 runs (169 atoms): 3,264 to 5,570 s each on 4 vCPUs (AMD EPYC, Intel Xeon).", "r²SCAN relaxation, 126 runs (169 atoms): 157 to 1,310 s each on 16 vCPUs (AMD EPYC, Intel Xeon).", "HSE06 single point, 3 runs (169 atoms): 434 to 859 s each on 16 vCPUs (AMD EPYC, Intel Xeon)."]}